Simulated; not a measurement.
{"formula": "Mg2Pd3Sn2", "space_group": "R3m", "property": "plasma frequency and Fermi velocity", "method": {"name": "r²SCAN", "program": "The DFT code and BoltzTraP2 26.3.1", "known_error": "In our tests on 28 metals, its plasma frequencies missed the measured ones by 13% in the median and were mostly too high, most of all in the magnets Fe and FeSn, at 1.7 and 2.6 times the measured."}, "notes": ["BoltzTraP2 interpolated the bands from 169 irreducible k-points. The sums over the Fermi surface are at 300 K, without spin–orbit coupling. The plasma frequency is Drude's, unscreened. All electrons are taken to have one mean free path λ, which isn't calculated. Correlations that make electrons heavier are left out."], "values": {"plasma_frequency_eV": 5.77, "rms_fermi_velocity_1e5_m_per_s": 7.76, "resistivity_times_mean_free_path_1e-16_ohm_m2": 12.5, "lowest_plasma_frequency_eV": 5.13, "highest_plasma_frequency_eV": 6.07, "resistivity_times_mean_free_path_along_best_axis_1e-16_ohm_m2": 11.7, "resistivity_times_mean_free_path_along_worst_axis_1e-16_ohm_m2": 14.6}, "structure": {"cell": {"a": 4.522, "c": 21.829}, "sites": [["Mg", "3a", 0, 0, 0], ["Mg", "3a", 0, 0, 0.4902], ["Pd", "3a", 0, 0, 0.1234], ["Pd", "3a", 0, 0, 0.6184], ["Pd", "3a", 0, 0, 0.8713], ["Sn", "3a", 0, 0, 0.2494], ["Sn", "3a", 0, 0, 0.7434]], "relaxed_in": "r²SCAN", "starting_structure": "a calculated one from the Open Quantum Materials Database"}, "ground_state": {"method": "r²SCAN", "program": "dft", "energy_above_hull_meV_per_atom": 0, "magnetic_order": "none"}, "notes_on_the_results": {"notes": ["The plasma frequency is 6.07 eV in the ab plane and 5.13 along c, with a root mean square of 5.77. On their own k-mesh, these sums have 0.39 states per eV and atom at the Fermi level.", "The resistivity times λ is 11.7 × 10⁻¹⁶ Ω m² in the ab plane and 14.6 along c, with a harmonic mean of 12.5."]}, "run_times": {"this_property": ["r²SCAN single point with band energies, 2 runs (7 atoms, 392 k-points): 18 s (bands at 80 k-points) and 39 s (bands at 169 k-points) on 4 vCPUs (AMD EPYC).", "r²SCAN single point with band energies (7 atoms, 392 k-points, bands at 320 k-points): 17 s on 16 vCPUs (AMD EPYC).", "BoltzTraP2, band interpolation and Boltzmann transport, 2 runs (7 atoms, 5 bands): 13 s (80 irreducible k-points) and 13 s (169 irreducible k-points) on 4 vCPUs (Intel Xeon).", "Together these used 10 vCPU-minutes."]}}